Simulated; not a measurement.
{"series": "Substitutional Re at the prismatic ⟨a⟩ edge dislocation in hcp elements", "what_changes": "the host", "about": "These values are gathered from the members' own records, and the series may have further members that aren't given here. A pair of members is compared in the methods that have both. The methods disagree on it if two put it in opposite orders, each by more than any stated margin, and it's otherwise too close to tell if one is within that margin. Signs are counted likewise. A percentage is null where the mean size is within the margin. Agreement between methods doesn't show that they're right.", "quantities": [{"quantity": "the binding energy at the best place found, in eV (positive for attraction)", "methods_and_checks": ["Plane-wave PAW DFT, on periodic arrays of dislocations 1 to 4 nm apart. PBEsol relaxed the structures, or RPBE those of Fe, Co and Ni, and the other methods are single points. This kind of calculation narrowly missed its check against measurements. r²SCAN gave 9 of 13 bindings within a factor of 1.5 (median error 18%), while H in Al, N in Fe, O in Ta and Ag in Al were 36 to 70% too weak. Differences between like cases had 13 of 16 signs right, but a median error of 53%, where 50% was allowed. That covers only the hosts Al, Fe, Ni, Cu, Ag, Ta and W."], "members": [{"member": "Ti", "PBEsol": 1.0, "RPBE": 1.0}, {"member": "Co", "note": "Its record lists doubts.", "RPBE": 0.13}, {"member": "Zr"}, {"member": "Ru", "r²SCAN": 0.18, "RPBE": 0.14}]}]}